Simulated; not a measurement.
{"fragment": "TiCl4", "formula": "TiCl4", "covered_by": "Cl*, 14 in the cell, or 10.3 a nm²", "face": "C54-TiSi₂(111)", "about": "Part of a network of reactions for the thermal atomic layer deposition of TiSi2 on itself. The slab was cut from the crystal at rev-vdW-DF2's lattice (a = 4.805, b = 8.267, c = 8.541 Å), and is 6.9 Å thick, with its lowest 42% of atoms held and Si outermost. In rev-vdW-DF2 it had the lowest surface energy of 26 endings of 9 low-index faces that aren't polar, each in its smallest cell, at chemical potentials midway between those of the film's equilibria with its two neighbouring solids. In rev-vdW-DF2's tests of this slab with Cl, CO and an adatom, a finer k-mesh than the energies' moved an energy of adsorption by up to 0.01 eV (1.1%), a wider cell (where the site was the same) by 0.006 eV (0.5%), and more held layers by 0.04 eV (3.5%), where the percentages are of those energies' mean size. The film is taken to be this form of the crystal, though it may grow in another, or be amorphous.", "method": "Plane-wave PAW DFT in our DFT code. rev-vdW-DF2 made the structures and vibrations, from starts that learned potentials proposed, and r²SCAN+rVV10, optB88-vdW and RPBE are single points on those structures. optB88-vdW is close kin to rev-vdW-DF2, so their agreement shows little. RPBE has no dispersion, so it binds large fragments too weakly, to the slab and to each other. A star marks what is adsorbed. Energies are electronic, with no zero-point energy unless they say so. PET-MAD ran with D3 dispersion. The slab is Ti24Si48, with its lowest 30 atoms held, in a cell of 1.36 nm² by 27.5 Å, with a dipole correction. Its k-mesh is 2×2 shifted for structures and 3×3 for energies, which are extrapolated from a Gaussian smearing of 0.2 eV. Each energy had a search for lower electronic states. rev-vdW-DF2's also tested for a magnet, and the other methods have spin only where it found one. In a bond or a structure the slab's atoms are marked (s) and the layer's (l), and z is from the slab's highest atom under the layer alone. Atoms count as bonded within 1.22 times the sum of their covalent radii plus 0.1 Å, and hollows of different stacking aren't told apart. Wavenumbers are with the slab held still, so by the reduced mass the stretch of a bond to one of its atoms is too low, by up to about half where that atom is much the lighter. The layer is held still too, so the stretch of a heavy atom's bond to one of its light atoms can be several times too low. The layer's copies are spectators, and whatever the equation names is added to them. Every structure has that same count, which stay whole on the slab but are arranged anew, and its energy is taken against the layer alone, as its own search arranged it, which needn't be the lowest way. What is added can squeeze the spectators into the rest of a small cell, which can cost more than on a wide face at this coverage. Only a metal atom that is added, bare or in a complex, may bond to spectators, and not if one of its ligands is their like. Any other bond to one counts as another species, and so as another step. Whether such a layer would form, or last at a process's temperature, isn't tested here.", "the_layer_alone_in_rev-vdW-DF2": {"copies_by_their_bonds": {"Cl to 1 Si and 1 Ti": 6, "Cl to 1 Si": 6, "Cl to 1 Si and 2 Ti": 2}, "it_rebuilds_the_face": "It moves atoms of the slab by up to about 1.6 Å."}, "known_errors": ["Against 9 binding energies of H, O and small molecules on Ru, Rh and Ir, derived from measurements, the mean absolute error was 0.33 eV (29% of the mean size) in rev-vdW-DF2, 0.49 (43%) in r²SCAN+rVV10, 0.33 (29%) in optB88-vdW and 0.29 (25%) in RPBE. In rev-vdW-DF2, all of them were too strong. RPBE's error is mostly that of NH₃ and two alkanes, which it binds too weakly or not at all. In rev-vdW-DF2, 7 differences between them of over 0.2 eV (0.61 on average) were 25% off, and 100% had the right sign. So rev-vdW-DF2 missed our pass mark (0.2 eV and 25%, with differences under 50% off and 85% right in sign). Trends between faces are barely tested. No measured case had a halogen, a precursor or a large ligand, or was on Mo or a compound.", "In all 26 whole reactions that were checked against tabulated enthalpies (of metal halides, carbonyls and RuO₄), all four methods put the way from the gaseous precursor to the film too far uphill, by a mean 1.6 to 1.9 eV a molecule (47% to 57% of the mean size). Their spread doesn't show this error, and how it's shared among the steps is unknown.", "That check is of clean faces. Among spectators only two values were checked, water's binding among O on Ru and CO's barrier to burning among O on Rh (with 0.44 of a layer, against the measured 0.5), and the mean absolute error was 0.18 eV (20% of the mean size) in rev-vdW-DF2, 0.33 (37%) in r²SCAN+rVV10, 0.18 (21%) in optB88-vdW and 0.27 (30%) in RPBE. These are too few for a pass.", "A lower arrangement may exist. A fragment that is no step's reactant has seldom had such a start.", "Of 161 random states and tops on covered faces, a search twice as long from another seed found one lower by over 0.1 eV for 29 (18%), by 1.12 eV at most, and only a higher one for 25. It found one for 1 of the 2 that had none.", "In 14 random cases with no spin in the narrower cells, VASP's r²SCAN+rVV10 gave the saddles' heights over their two ends within 0.008 eV of this program's on average (1.0% of their mean size), and 0.04 eV at worst."], "search": "The learned potential PET-MAD relaxed 56 starts, and then 48 changes to the lowest. The starts brought the free molecule down onto the layer or into a hole in it, or took its poses from the clean face, so a lower form may lie behind a barrier. Some were set aside, as a spectator rose out of contact with the slab (7 starts); one of the slab's atoms left its site (6 starts); it bonded to a spectator (4 starts); it broke up (1 start). Another learned potential relaxed the lowest again. DFT relaxed 5 of the proposed structures.", "reaction": "TiCl4(g) → TiCl4*", "its_energy_eV": {"covered": {"rev-vdW-DF2": -0.44, "r²SCAN+rVV10": -0.46, "optB88-vdW": -0.62, "RPBE": 0.29, "range": "0.91 eV, 201% of their mean size (0.18 eV without RPBE)", "signs": "differ, but only by RPBE's"}, "clean": {"rev-vdW-DF2": -0.77, "r²SCAN+rVV10": -0.77, "optB88-vdW": -0.79, "RPBE": 0.67}}, "rise_from_the_clean_face_eV": {"rev-vdW-DF2": 0.33, "r²SCAN+rVV10": 0.3, "optB88-vdW": 0.17, "RPBE": -0.38, "range": "0.71 eV, 241% of their mean size (0.16 eV without RPBE)", "signs": "differ, but only by RPBE's"}, "in_rev-vdW-DF2": {"bonded": "it lies clear of the slab", "bonded_on_the_clean_face": "Ti to 2 Si and 1 Ti; Cl to 1 Ti (×2)", "bonds_to_the_slab_Å": "none, and the nearest contact is 4.58 Å", "own_bonds_Å": {"Ti1–Cl2": 2.18, "Ti1–Cl3": 2.18, "Ti1–Cl4": 2.18, "Ti1–Cl5": 2.18}, "bader_charge_e": -0.0, "bader_charges_e": {"Ti1": 1.91, "Cl2": -0.48, "Cl3": -0.48, "Cl4": -0.48, "Cl5": -0.47}, "work_function_eV": {"the_layer_alone": 5.4, "with_it": 5.36}, "wavenumbers_cm-1": "15 20 26 32 36 38 113 114 129 131 133 370 481 486 491", "to_the_nearest_spectators_Å": ["Cl2–Cl(l) 3.47", "Cl4–Cl(l) 3.54", "Cl2–Cl(l) 3.68"], "structure_Å": "Ti1 0.00 0.00 4.31; Cl2 0.86 1.61 3.12; Cl3 -0.65 0.79 6.24; Cl4 -1.71 -0.84 3.25; Cl5 1.50 -1.55 4.60; Cl(l) 0.58 4.71 1.59; Cl(l) -1.81 -0.51 -0.27; Cl(l) -1.67 2.43 0.58"}, "notes": ["TiCl4* is bound differently on the clean face (Ti to 2 Si and 1 Ti; Cl to 1 Ti (×2)), so the two faces' values are of unlike states."], "doubts": ["Some of these results are doubtful; see the notes after them."], "notes_on_the_results": {"doubts": ["TiCl4*, with the layer, moves an atom of the slab by about 2.01 Å, so it doesn't simply lie on the face as that was cut.", "On PET-MAD 6 of 56 starts of TiCl4* broke up, so it may split where it reaches the slab, as most of those starts put it in a ready hole in the layer. Its state is only the lowest that stayed whole."]}, "run_times": ["a search for a fragment's layers with the learned potential PET-MAD (96 atoms): 2,036 s on 16 vCPUs (AMD EPYC).", "anneals by molecular dynamics, and relaxations with a learned potential, and not DFT (86 atoms): 77 s on one shared H100.", "relaxations with a learned potential, and not DFT, 2 runs (86 to 91 atoms): 2 s each on one shared H100.", "rev-vdW-DF2 relaxation of a slab in our DFT code, 10 runs (86 to 91 atoms): 72 to 401 s each on 16 vCPUs (AMD EPYC, Intel Xeon).", "rev-vdW-DF2 single point on a slab in our DFT code, with a search for lower electronic states, 9 runs (86 to 91 atoms): 26 to 593 s each on 16 vCPUs (AMD EPYC, Intel Xeon).", "a search for a fragment's poses with the learned potential PET-MAD (77 atoms): 620 s on 16 vCPUs (AMD EPYC).", "a search for a fragment's poses among spectators with the learned potential PET-MAD (91 atoms): 771 s on 16 vCPUs (AMD EPYC).", "r²SCAN+rVV10 single point on a slab in our DFT code, with a search for lower electronic states, 5 runs (86 to 91 atoms): 108 to 302 s each on 16 vCPUs (AMD EPYC, Intel Xeon).", "optB88-vdW single point on a slab in our DFT code, with a search for lower electronic states, 5 runs (86 to 91 atoms): 40 to 96 s each on 16 vCPUs (AMD EPYC, Intel Xeon).", "RPBE single point on a slab in our DFT code, with a search for lower electronic states, 5 runs (86 to 91 atoms): 34 to 109 s each on 16 vCPUs (AMD EPYC, Intel Xeon).", "rev-vdW-DF2 force constants of an adsorbate by finite differences in our DFT code (91 atoms): 918 s on 16 vCPUs (Intel Xeon).", "rev-vdW-DF2 relaxation with a molecule's height held in our DFT code, with the learned potential PET-MAD choosing the steps (91 atoms): 295 s on 16 vCPUs (AMD EPYC)."]}